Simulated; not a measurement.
{"formula": "Li3Ba2CdBi4", "space_group": "P-4m2", "property": "orbital make-up of the electronic states", "method": {"name": "r²SCAN+rVV10, with Löwdin's projections of the states", "program": "our DFT code", "known_error": "In our tests on 61 crystals, our DFT code and VASP agreed within 0.05 eV on a centre and 1 point on a share nine times in ten, but another choice of orbitals often changes a share by 10 to 60% of itself, and typically moves a centre by 0.1 eV, or by 0.3 for an early metal's d and 0.7 for a metal's p."}, "notes": ["Our DFT code projects the states on free atoms' orbitals, made orthogonal by Löwdin's method, and our own script averages over energy, so counts and shares are approximate.", "A shell's centre is the mean energy of the middle 80% of its filled states, over all its element's atoms, and its marks are the means around their 10% and 90% points. Its count includes its share of the bonds, so a formally empty shell has one too.", "In our tests against measurement (in arXiv:1505.05245 and arXiv:2007.11150), r²SCAN put the d states of Zn and Cd 1.6 to 3.2 eV too high.", "Energies are from the Fermi level, and states are counted down to −17 eV. A shell may have gaps between its marks, so its centre is a mean and needn't be a level. Weight in a distant band can pull a mark far out, and the centre too.", "Densities of states are of both spins, and are converged to about 5%, except beside narrow peaks and in dips. Those at the Fermi level are averaged over about 0.1 eV, so beside a steep edge they take in its tail.", "The rest of the states lies in shells that aren't named, such as most elements' outer s, or in no orbital, as between the atoms. Most metals' empty p shells aren't projected on, so their neighbours' counts and shares take in part of that weight.", "The empty d shell of Ba is projected on for the shares, and not for the counts.", "The d shell of Ba is wide enough to take in part of the neighbours' states, so its weight at the Fermi level can be too high.", "These states are calculated without spin–orbit coupling, which would split Ba 5p and Bi 6p."], "structure": {"cell": {"a": 4.889, "c": 11.921}, "sites": [["Li", "1a", 0, 0, 0], ["Li", "2g", 0, 0.5, 0.3731], ["Ba", "2g", 0, 0.5, 0.7455], ["Cd", "1b", 0.5, 0.5, 0], ["Bi", "1c", 0.5, 0.5, 0.5], ["Bi", "1d", 0, 0, 0.5], ["Bi", "2g", 0, 0.5, 0.1422]], "relaxed_in": "r²SCAN+rVV10", "starting_structure": "a calculated one from the Alexandria database"}, "values": {"filled_shells": {"Ba 5p": {"electrons_per_atom": 6.0, "centre_eV": -14.14, "lower_mark_eV": -14.2, "upper_mark_eV": -13.9}, "Cd 4d": {"electrons_per_atom": 10.0, "centre_eV": -9.25, "lower_mark_eV": -9.6, "upper_mark_eV": -9.0}, "Bi 6s": {"electrons_per_atom": 1.8, "centre_eV": -10.75, "lower_mark_eV": -11.6, "upper_mark_eV": -8.0}, "Bi 6p": {"electrons_per_atom": 4.4, "centre_eV": -2.18, "lower_mark_eV": -4.1, "upper_mark_eV": -0.9}}, "states_at_the_fermi_level_per_eV_per_atom": 0.081, "mean_states_per_eV_per_atom_in_ranges_from_the_fermi_level": {"−1.5 to 0 eV": 0.37, "−0.3 to 0 eV": 0.089, "0 to 0.3 eV": 0.087, "0 to 1.5 eV": 0.2}, "shares_at_the_fermi_level_percent": {"Bi 6p": 77, "Ba 5d": 9, "Bi 6s": 7, "the rest": 7}, "states_at_the_fermi_level_per_eV_per_atom_of_its_element": {"Ba 5d": 0.038, "Cd 4d": 0.0, "Bi 6s": 0.013, "Bi 6p": 0.16}}, "ground_state": {"method": "r²SCAN+rVV10", "program": "our DFT code", "energy_above_hull_meV_per_atom": 0, "magnetic_order": "none"}, "notes_on_the_results": {"notes": ["Within 1.5 eV of the Fermi level the density of states, per eV and atom and averaged over about 0.1 eV, is highest (0.74) at the lower end of that range. Within 1.5 eV of the Fermi level it is lowest (0.081) at the Fermi level."]}, "run_times": {"this_property": ["Our DFT code, r²SCAN+rVV10 single point with density of states, 2 runs (10 atoms, 147 k-points, 1,176-point k-mesh for the density of states): 43 to 66 s each on 16 vCPUs (Intel Xeon).", "Of these, the runs added for the analysis of the shells (methods run: r²SCAN+rVV10) used 18 vCPU-minutes.", "Of these, the runs added for the analysis of the Fermi level (methods run: r²SCAN+rVV10) used 11 vCPU-minutes.", "A calculation may also rest on runs that weren't added for it."]}}